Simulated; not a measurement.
{"formula": "Sn", "space_group": "I4/m", "property": "orbital make-up of the electronic states", "method": {"name": "r²SCAN, with Löwdin's projections of the states", "program": "our DFT code", "known_error": "In our tests on 61 crystals, our DFT code and VASP agreed within 0.05 eV on a centre and 1 point on a share nine times in ten, but another choice of orbitals often changes a share by 10 to 60% of itself, and typically moves a centre by 0.1 eV, or by 0.3 for an early metal's d and 0.7 for a metal's p."}, "notes": ["Our DFT code projects the states on free atoms' orbitals, made orthogonal by Löwdin's method, and our own script averages over energy, so counts and shares are approximate.", "A shell's centre is the mean energy of the middle 80% of its filled states, over all its element's atoms, and its marks are the means around their 10% and 90% points. Its count includes its share of the bonds, so a formally empty shell has one too.", "Energies are from the Fermi level, and states are counted down to −17 eV. A shell may have gaps between its marks, so its centre is a mean and needn't be a level. Weight in a distant band can pull a mark far out, and the centre too.", "Densities of states are of both spins, and are converged to about 5%, except beside narrow peaks and in dips. Those at the Fermi level are averaged over about 0.1 eV, so beside a steep edge they take in its tail.", "The rest of the states lies in shells that aren't named, such as most elements' outer s, or in no orbital, as between the atoms.", "These states are calculated without spin–orbit coupling, which would split Sn 5p.", "The remaining notes are on the crystal's structure and ground state.", "r²SCAN puts grey tin, the reference for Sn, about 0.1 eV per atom too far below white tin, the metal (against the real difference in Mehl et al., arXiv:2010.07168). So a metal's formation energy can be about 0.1 eV too high for each Sn atom, as our fit to measured intermetallics also finds, with a wide scatter. That changes its energy above the hull only where elemental Sn is a competing phase."], "caution": "The crystal's structure or ground state is in some doubt; see the notes after the results.", "structure": {"cell": {"a": 11.766, "c": 3.235}, "sites": [["Sn", "8h", 0.1169, 0.3702, 0], ["Sn", "8h", 0.3669, 0.6234, 0]], "relaxed_in": "r²SCAN", "starting_structure": "a calculated one from the Alexandria database"}, "values": {"filled_shells": {"Sn 5s": {"electrons_per_atom": 1.6, "centre_eV": -6.76, "lower_mark_eV": -10.0, "upper_mark_eV": -2.2}, "Sn 5p": {"electrons_per_atom": 2.4, "centre_eV": -3.16, "lower_mark_eV": -8.3, "upper_mark_eV": -0.5}}, "states_at_the_fermi_level_per_eV_per_atom": 0.47, "mean_states_per_eV_per_atom_in_ranges_from_the_fermi_level": {"−1.5 to 0 eV": 0.54, "−0.3 to 0 eV": 0.54, "0 to 0.3 eV": 0.46, "0 to 1.5 eV": 0.49}, "shares_at_the_fermi_level_percent": {"Sn 5p": 82, "Sn 5s": 15, "the rest": 3}, "states_at_the_fermi_level_per_eV_per_atom_of_its_element": {"Sn 5s": 0.072, "Sn 5p": 0.39}}, "ground_state": {"method": "r²SCAN", "program": "our DFT code", "energy_above_hull_meV_per_atom": 183, "magnetic_order": "none"}, "notes_on_the_results": {"notes": ["Within 1.5 eV of the Fermi level the density of states, per eV and atom and averaged over about 0.1 eV, is highest (0.57) at the lower end of that range. Within 1.5 eV of the Fermi level it is lowest (0.45) at +0.25 eV.", "The remaining notes are on the crystal's structure and ground state.", "Another structure of this formula, a measured one (COD 9008568) in space group Fd-3m, lies 183 meV per atom below the crystal."]}, "run_times": {"this_property": ["Our DFT code, r²SCAN single point with density of states (8 atoms, 11×11×11 k-mesh, 21×21×21 k-mesh for the density of states): 2.8 min on 16 vCPUs (Intel Xeon)."]}}